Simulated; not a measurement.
{"formula": "K3AlAs2", "space_group": "P-1", "property": "point defect", "of": {"defect": "Si on Al's site", "site": ["Al", "2i", 0.1683, 0.1109, 0.5098]}, "method": {"name": "DD-RSH-CAM supercell at one k-point, with the atoms held where r²SCAN+rVV10 left them after a search in PBEsol, and corrected for its size", "program": "VASP 6.6.1, with our DFT code for the band gap and the permittivities, and pydefect 0.10.1 for the correction", "known_error": "Seventeen donors' levels were 0.19 eV from measured ones on average, but the six deeper than 0.1 eV were 0.4 off and the worst 1.7."}, "notes": ["Charges from +1 to −1 were calculated, in a supercell of 96 atoms whose images lie 12.6 Å apart. There, at one mean-value k-point, away from Γ, VASP relaxed 13 defect structures with PBEsol, and then, with r²SCAN+rVV10, the best at each charge that the defect held. A relaxation stops, often at its first step in the second functional, once it is predicted to gain under 4 meV more in the first or 8 meV in the second, and that gain is counted. One that runs out of steps may have up to 50 meV left. The size correction (after Kumagai and Oba) uses a static permittivity of 9.0 to 13.5 by axis. Of three sites it is on the one that is lowest at a charge of +1, by 0.03 and 0.50 eV in PBEsol. Its other charges were started only there, and on another site its levels may differ. Of the four sites that Al has, only three were calculated.", "Only the nearest neighbours are listed, so longer bonds may be left out."], "caution": "Some of these results are doubtful; see the notes after them.", "values": {"host_band_gap_eV": 1.61, "stable_charges": [1, -1], "further_charges_may_be_stable": true, "transition_levels": [{"charges": "+1/-1", "above_valence_band_eV": 1.52, "below_conduction_band_eV": 0.09}]}, "structure": {"cell": {"a": 8.983, "b": 12.05, "c": 15.443, "alpha": 96.96, "beta": 106.77, "gamma": 108}, "sites": [["K", "2i", 0.0122, 0.2611, 0.317], ["K", "2i", 0.0182, 0.101, 0.6941], ["K", "2i", 0.0698, 0.3923, 0.5897], ["K", "2i", 0.1531, 0.5812, 0.9757], ["K", "2i", 0.1701, 0.0747, 0.1562], ["K", "2i", 0.2157, 0.5809, 0.257], ["K", "2i", 0.3061, 0.8743, 0.9796], ["K", "2i", 0.3323, 0.7443, 0.6179], ["K", "2i", 0.3847, 0.3994, 0.8519], ["K", "2i", 0.3994, 0.8793, 0.4155], ["K", "2i", 0.4198, 0.0698, 0.7543], ["K", "2i", 0.4643, 0.4178, 0.3086], ["Al", "2i", 0.0867, 0.2318, 0.9468], ["Al", "2i", 0.1683, 0.1109, 0.5098], ["Al", "2i", 0.4173, 0.3559, 0.5088], ["Al", "2i", 0.4287, 0.2815, 0.0771], ["As", "2i", 0.1337, 0.9061, 0.54], ["As", "2i", 0.172, 0.7942, 0.1586], ["As", "2i", 0.2269, 0.373, 0.0948], ["As", "2i", 0.2775, 0.1284, 0.9315], ["As", "2i", 0.2852, 0.5112, 0.4614], ["As", "2i", 0.3023, 0.6635, 0.8147], ["As", "2i", 0.3071, 0.1582, 0.3916], ["As", "2i", 0.3661, 0.2797, 0.646]], "relaxed_in": "r²SCAN+rVV10", "starting_structure": "a measured one from the Crystallography Open Database"}, "ground_state": {"method": "r²SCAN+rVV10", "program": "our DFT code", "energy_above_hull_meV_per_atom": 0, "magnetic_order": "none"}, "notes_on_the_results": {"notes": ["VASP then ran DD-RSH-CAM on three of the defect's structures and on the perfect cell, with the atoms held. Those are the states that were stable in r²SCAN or might become so, and the hybrid hasn't tested any other charge. The valence-band top is the perfect cell's highest level, moved by r²SCAN's step from its k-point to the true top, and the gap of 1.6 eV is DD-RSH-CAM's by our DFT code. DD-RSH-CAM's share of exact exchange falls from 100% at short range to 18% at long range, which is the inverse of the crystal's electronic permittivity, and is half way between at 0.4 Å.", "As the Fermi level rises through the gap, the defect's charge goes from +1 to −1. (+1/−1) lies 1.52 eV above the valence-band top and 0.09 eV below the conduction-band bottom. It takes more than one electron at once, but there the charge 0 lies 0.05 eV higher by a hydrogen-like estimate, so near that a negative U isn't shown.", "Counting from the valence-band top, the study from r²SCAN+rVV10's energies, in HSE06's gap of 1.2 eV, has (+1/0) shallow, about 0.031 eV from the conduction-band bottom by a hydrogen-like model.", "At a charge of +1, it has 4 As at 2.40 Å, where Al had 4 As at 2.52 Å. At a charge of −1, it has 4 As at 2.39 to 2.42 Å, where Al had 4 As at 2.52 Å, and 4 K atoms have moved 0.6 to 0.7 Å off their sites.", "In DD-RSH-CAM some of the charge is in a band at a charge of 0, so that state is left out.", "At a charge of −1 the extra electrons spread widely from each of the search's usual starting structures that settled in PBEsol, whose conduction band lies too low. So four distorted starting structures were relaxed again at a k-point where that band lies 0.38 eV higher. None gave a settled structure with those electrons localised in the gap. A DX centre isn't ruled out.", "These further numbers aren't settled. A state at a charge of 0 isn't counted, since some of the charge is in a band. If it is counted, then by DD-RSH-CAM's own states, at +1, 0 and −1, (+1/0) lies 0.10 eV below the conduction-band bottom, and (0/−1) lies 0.07 eV below the conduction-band bottom. The energy of so spread an electron depends on the cell. At its one k-point, the perfect crystal's lowest empty level lies 0.38 eV above the conduction-band bottom, and the electron gains up to 0.23 eV by exchange with itself.", "A charge of 0 came out stable in r²SCAN, and here its energy is only an estimate, so the level that skips it may be false.", "The level (+1/−1) lies so near the conduction-band bottom that the charge −1 may not be stable.", "Another form of this crystal is 3 meV per atom lower, so this one may be unstable to a distortion that this supercell can't hold.", "The remaining notes are on the crystal's structure and ground state.", "At its size, the gap in r²SCAN+rVV10 is typically 20 to 40% too narrow, by our tests, and can be under half the real one."]}, "run_times": {"this_property": ["Our DFT code, r²SCAN DFPT permittivity and Born charges with their ground state (48 atoms, 18 k-points, further k-points of its own for the field's response): 18 min on 16 vCPUs (Intel Xeon).", "Our DFT code, RPA@r²SCAN dielectric matrix at one q-point with its ground state (48 atoms, 1 k-point, 6,178 empty bands, 100 eV screening cutoff): 13 min on 16 vCPUs (Intel Xeon).", "Our DFT code, DD-RSH-CAM single point (48 atoms, 4 k-points): 12 min on 32 vCPUs (AMD EPYC).", "Our DFT code, r²SCAN single point, 2 runs (48 atoms): 19 s (8 k-points) and 29 s (30 k-points) on 16 vCPUs.", "Our DFT code, r²SCAN single point with band energies, 3 runs (48 atoms, 18 k-points): from 20 s (bands at 7 k-points) to 2.4 min (bands at 94 k-points) on 16 vCPUs, summing to 3.6 min.", "Our DFT code, HSE06 single point (48 atoms, 4 k-points): 14 min on 32 vCPUs (Intel Xeon).", "Our DFT code, r²SCAN DFPT Γ-point phonons, permittivity and Born charges with their ground state (48 atoms, 18 k-points, further k-points of its own for the field's response): 93 min on 16 vCPUs (Intel Xeon).", "pydefect, finite-size charge corrections, 14 runs: 2 to 3 s each on 4 vCPUs (AMD EPYC), summing to 31 s.", "Its runs, timed or not, include those on the perfect crystal, and the semilocal search for the defect's structures."]}}